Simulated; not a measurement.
{"formula": "RbCd2GaO4", "space_group": "I-42m", "property": "orbital make-up of the electronic states", "method": {"name": "r²SCAN, with Löwdin's projections of the states", "program": "our DFT code", "known_error": "In our tests on 61 crystals, our DFT code and VASP agreed within 0.05 eV on a centre and 1 point on a share nine times in ten, but another choice of orbitals often changes a share by 10 to 60% of itself, and typically moves a centre by 0.1 eV, or by 0.3 for an early metal's d and 0.7 for a metal's p."}, "notes": ["Our DFT code projects the states on free atoms' orbitals, made orthogonal by Löwdin's method, and our own script averages over energy, so counts and shares are approximate.", "A shell's centre is the mean energy of the middle 80% of its filled states, over all its element's atoms, and its marks are the means around their 10% and 90% points. Its count includes its share of the bonds, so a formally empty shell has one too.", "What a shell has below the lowest energy that is counted, as in the 2s bands of N, O and F, is left out, so its count can be short.", "In our tests against measurement (in arXiv:1505.05245 and arXiv:2007.11150), r²SCAN put the d states of Zn and Cd 1.6 to 3.2 eV too high.", "Energies are from the valence-band top, and states are counted down to −12 eV, or −17 for Rb 4p, Cd 4d and Ga 4s. A shell may have gaps between its marks, so its centre is a mean and needn't be a level. Weight in a distant band can pull a mark far out, and the centre too.", "The shares of the highest filled and the lowest empty state are means over any states that are degenerate with them. Those within 0.3 eV can differ, since a flatter band nearby can outweigh that state.", "These states are calculated without spin–orbit coupling, which would split Rb 4p.", "The remaining notes are on the crystal's structure and ground state.", "The gap of an oxide of Zn, Cd, In or tetravalent Sn in r²SCAN is often half the real one."], "caution": "Some of these results are doubtful; see the notes after them.", "structure": {"cell": {"a": 5.666, "c": 7.682}, "sites": [["Rb", "2a", 0, 0, 0], ["Cd", "4d", 0, 0.5, 0.25], ["Ga", "2b", 0, 0, 0.5], ["O", "8i", 0.188, 0.188, 0.3594]], "relaxed_in": "r²SCAN", "starting_structure": "a calculated one from the Alexandria database"}, "values": {"filled_shells": {"Rb 4p": {"electrons_per_atom": 5.9, "centre_eV": -8.82, "lower_mark_eV": -8.9, "upper_mark_eV": -8.0}, "Cd 4d": {"electrons_per_atom": 9.9, "centre_eV": -6.62, "lower_mark_eV": -6.9, "upper_mark_eV": -5.5}, "Ga 4s": {"electrons_per_atom": 0.5, "centre_eV": -4.61, "lower_mark_eV": -6.8, "upper_mark_eV": -3.6}, "Ga 4p": {"electrons_per_atom": 0.8, "centre_eV": -2.73, "lower_mark_eV": -5.7, "upper_mark_eV": -1.4}, "O 2p": {"electrons_per_atom": 5.2, "centre_eV": -1.59, "lower_mark_eV": -4.6, "upper_mark_eV": -0.3}}, "shares_within_0.3_eV_of_the_valence_band_top_percent": {"O 2p": 91, "Cd 4d": 6, "the rest": 3}, "shares_within_0.3_eV_of_the_conduction_band_bottom_percent": {"O 2p": 8, "Ga 4s": 4, "Cd 4d": 1, "the rest": 87}, "shares_of_the_highest_filled_state_percent": {"O 2p": 88, "Cd 4d": 9, "the rest": 3}, "shares_of_the_lowest_empty_state_percent": {"Ga 4s": 4, "O 2p": 1, "Cd 4d": 1, "the rest": 94}}, "ground_state": {"method": "r²SCAN", "program": "our DFT code", "energy_above_hull_meV_per_atom": 82, "magnetic_order": "none"}, "notes_on_the_results": {"notes": ["The highest energy at which Rb 4p holds most of the states is −8.64 eV, and the next band begins 1.35 eV above that.", "The rest of the states lies in shells that aren't named, such as most elements' outer s, or in no orbital, as between the atoms. At the conduction-band bottom it is so large that the named shells are a poor description. Most metals' empty p shells aren't projected on, so their neighbours' counts and shares take in part of that weight."]}, "run_times": {"this_property": ["Our DFT code, r²SCAN single point with density of states (8 atoms, 6×6×6 k-mesh, 14×14×14 k-mesh for the density of states): 25 s on 16 vCPUs (Intel Xeon)."]}}